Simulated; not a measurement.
{"material": "amorphous Al₀.₈Nb₀.₂O₁.₇ on Si", "family": "amorphous insulators on silicon, germanium and other cubic channels", "design": {"channel": "Si", "host": "Al", "guest": "Nb", "share": 0.2, "nitrogen": 0}, "what": "one periodic stack of amorphous Al₀.₈Nb₀.₂O₁.₇ and Si(001), with two interfaces", "formula": "Al40Nb10O101Si88", "method": "A stack is periodic, with two abrupt interfaces on Si(001), and has no native oxide, interlayer, hydrogen or fixed charge. The insulator has just enough extra anions to take the electrons of the faces' cut bonds. The insulator was melted and quenched between the faces by the learned potential PET-MAD, with every mass set to 25 u, under restraints that keep the channel whole, its back bonds free of anions, the anions apart and the film unpolarised. Then r²SCAN relaxed it for up to about eight steps at one k-point, with the channel's inner planes held, and lined up the two sides by the potentials at their atoms. The insulator's edges are medians over 6 cells of the glass alone, which PET-MAD quenched and r²SCAN relaxed. They are from PBE0 with 1/ε∞ of exact exchange, in one snapshot of PET-MAD's zero-point and 300 K vibrations. The channel's edges are HSE06's at r²SCAN's lattice, with the valence edge raised as spin–orbit coupling raises r²SCAN's. The code is our DFT code, but for the channel's lattice and spin–orbit shift and the glass's ε∞, which are VASP's.", "check_against_measurements": {"summary": "This method failed its check, against internal photoemission from one group on 12 channels and photoemission from seven groups on silicon. Between channels, a change in the insulator's conduction edge over the channel's valence edge was 0.68 eV off (root mean square), where 0.5 was allowed and predicting no change gives 0.70. A change of insulator was 0.69 eV off for electrons, against 0.64, and 0.87 for holes, against 0.92. Without silica, both were about twice as far off as predicting no change. Against internal photoemission, the conduction edges of insulators other than silica lay 0.5 eV too low on silicon, on average, and 0.5 eV too high on germanium. Barriers for holes were 0.7 eV too high on average, and Al₂O₃'s and HfO₂'s on silicon 0.9 to 2.3 eV too high. Nine of the alloy channels weren't compared, SiGe among them. The channel's gap, which the barrier for electrons subtracts, is unchecked, as are the density, the permittivity and the bonds.", "properties": {}}, "caveats": ["The potential feels no long-range field, and it sets where the ions near the interface end up, and so the interface's dipole. Melting eight pairs again in r²SCAN moved their mean barriers by up to 0.7 eV, and the standard errors leave that out.", "A stack has a gap if r²SCAN gives it over 0.3 eV at its one k-point. The others are averaged in, and the mean is unsound if they are the majority.", "By our own rule, a cell is partly crystallised if its cations' strongest Bragg peak is over half a perfect crystal's. Glassy ones have 0.15 to 0.4 of it, and some lie between.", "The hybrid's gaps of these glasses can miss those of real films by about 2 eV either way. Silica's is 9.9 eV against a measured 8.9 (Afanas'ev and Stesmans, 2000)."], "why_null": "On silicon, melts by this potential put the conduction edges of Al₂O₃, AlN and ZrO₂ 0.9 to 1.7 eV below those from internal photoemission, so such melts' barriers are left null where the cations are mostly Al or mostly Zr.", "against_photoemission": "This very pair wasn't compared. In the check's Al₂O₃ on Si, the insulator's conduction edge over the channel's valence edge is 1.37 eV below the median of 4 series of measurements (whose values span 0.6 eV), and the barrier for holes is 1.87 eV above the median of 6 series of measurements (whose values span 1.0 eV). This design may miss by another amount.", "this_stack": {"electron_barrier_ev": null, "hole_barrier_ev": null, "r2scan_gap_at_one_k_point_ev": 0.33}, "mean_of_all_stacks": {"electron_barrier_ev": null, "hole_barrier_ev": null, "percent_with_a_gap": 10.0}, "partly_crystallised": false, "strongest_bragg_peak_of_the_cations": 0.19, "mean_atom_of_the_channel_faces": {"bonds_to_insulator_anions": 2.062, "bonds_to_insulator_cations": 0.0, "bonds_along_the_face": 0.0, "share_with_under_four_bonds": 0.0}, "largest_force_left_ev_angstrom": 0.277, "quench_ps": 13.8, "structure_from_learned_potential": {"lattice_angstrom": [[10.88, 0.0, 0.0], [0.0, 10.88, 0.0], [0.0, 0.0, 32.451]], "sites_fractional": [["Si", 0.0029, 0.0124, 0.4247], ["Si", 0.2955, 0.2892, 0.4237], ["Si", 0.9706, 0.4888, 0.4216], ["Si", 0.2807, 0.7711, 0.4162], ["Si", 0.4888, 0.9786, 0.419], ["Si", 0.7831, 0.2763, 0.4083], ["Si", 0.5082, 0.5191, 0.4193], ["Si", 0.7267, 0.7226, 0.4215], ["Si", 0.1332, 0.3848, 0.3838], ["Si", 0.3814, 0.1316, 0.3807], ["Si", 0.1243, 0.8802, 0.3812], ["Si", 0.3816, 0.6293, 0.3736], ["Si", 0.6233, 0.3819, 0.3761], ["Si", 0.8976, 0.1306, 0.3737], ["Si", 0.6336, 0.8753, 0.3783], ["Si", 0.8761, 0.6313, 0.3776], ["Si", 0.0164, 0.261, 0.3351], ["Si", 0.2505, 0.0047, 0.338], ["Si", 0.005, 0.7541, 0.3368], ["Si", 0.2501, 0.5028, 0.3361], ["Si", 0.5027, 0.2505, 0.3357], ["Si", 0.7567, 0.0047, 0.3364], ["Si", 0.5072, 0.7562, 0.3341], ["Si", 0.752, 0.5046, 0.335], ["Si", 0.125, 0.125, 0.2934], ["Si", 0.375, 0.375, 0.2934], ["Si", 0.125, 0.625, 0.2934], ["Si", 0.375, 0.875, 0.2934], ["Si", 0.625, 0.125, 0.2934], ["Si", 0.875, 0.375, 0.2934], ["Si", 0.625, 0.625, 0.2934], ["Si", 0.875, 0.875, 0.2934], ["Si", 0.0, 0.0, 0.2514], ["Si", 0.25, 0.25, 0.2514], ["Si", 0.0, 0.5, 0.2514], ["Si", 0.25, 0.75, 0.2514], ["Si", 0.5, 0.0, 0.2514], ["Si", 0.75, 0.25, 0.2514], ["Si", 0.5, 0.5, 0.2514], ["Si", 0.75, 0.75, 0.2514], ["Si", 0.125, 0.375, 0.2095], ["Si", 0.375, 0.125, 0.2095], ["Si", 0.125, 0.875, 0.2095], ["Si", 0.375, 0.625, 0.2095], ["Si", 0.625, 0.375, 0.2095], ["Si", 0.875, 0.125, 0.2095], ["Si", 0.625, 0.875, 0.2095], ["Si", 0.875, 0.625, 0.2095], ["Si", 0.0, 0.25, 0.1676], ["Si", 0.25, 0.0, 0.1676], ["Si", 0.0, 0.75, 0.1676], ["Si", 0.25, 0.5, 0.1676], ["Si", 0.5, 0.25, 0.1676], ["Si", 0.75, 0.0, 0.1676], ["Si", 0.5, 0.75, 0.1676], ["Si", 0.75, 0.5, 0.1676], ["Si", 0.125, 0.125, 0.1257], ["Si", 0.375, 0.375, 0.1257], ["Si", 0.125, 0.625, 0.1257], ["Si", 0.375, 0.875, 0.1257], ["Si", 0.625, 0.125, 0.1257], ["Si", 0.875, 0.375, 0.1257], ["Si", 0.625, 0.625, 0.1257], ["Si", 0.875, 0.875, 0.1257], ["Si", 0.9966, 0.9976, 0.0855], ["Si", 0.255, 0.2499, 0.0835], ["Si", 0.0003, 0.4988, 0.0847], ["Si", 0.2503, 0.7532, 0.0847], ["Si", 0.4985, 0.9994, 0.082], ["Si", 0.7445, 0.2545, 0.0841], ["Si", 0.4987, 0.4975, 0.0834], ["Si", 0.7538, 0.7499, 0.0829], ["Si", 0.1327, 0.3816, 0.044], ["Si", 0.3702, 0.1228, 0.0383], ["Si", 0.1183, 0.8716, 0.0438], ["Si", 0.376, 0.6289, 0.044], ["Si", 0.6186, 0.3722, 0.0389], ["Si", 0.8695, 0.1238, 0.0463], ["Si", 0.6288, 0.8751, 0.0409], ["Si", 0.8794, 0.6203, 0.0415], ["Si", 0.011, 0.2394, 0.01], ["Si", 0.2046, 0.025, 0.0029], ["Si", 0.0273, 0.722, 0.0003], ["Si", 0.2414, 0.5219, 0.001], ["Si", 0.5173, 0.2225, 0.9951], ["Si", 0.7352, 0.022, 0.0007], ["Si", 0.521, 0.728, 0.002], ["Si", 0.7293, 0.52, 0.001], ["O", 0.7248, 0.1864, 0.7282], ["O", 0.3773, 0.2693, 0.552], ["O", 0.2956, 0.3396, 0.8914], ["O", 0.1466, 0.9886, 0.7605], ["O", 0.7597, 0.4341, 0.8778], ["O", 0.5129, 0.4008, 0.6131], ["O", 0.3449, 0.1003, 0.6155], ["O", 0.7709, 0.472, 0.9557], ["O", 0.0255, 0.4437, 0.909], ["O", 0.7471, 0.762, 0.4688], ["Al", 0.61, 0.2352, 0.761], ["Al", 0.6618, 0.661, 0.7742], ["O", 0.3712, 0.9333, 0.8085], ["O", 0.0864, 0.278, 0.7653], ["Nb", 0.165, 0.7237, 0.8613], ["O", 0.9933, 0.8343, 0.7104], ["O", 0.7242, 0.995, 0.5176], ["O", 0.718, 0.1749, 0.4392], ["Al", 0.8277, 0.9446, 0.6439], ["Al", 0.3912, 0.4115, 0.5781], ["Al", 0.5179, 0.3837, 0.6776], ["O", 0.6414, 0.8147, 0.7768], ["O", 0.9637, 0.7849, 0.9615], ["O", 0.4682, 0.5901, 0.4634], ["O", 0.394, 0.496, 0.6815], ["O", 0.7685, 0.7041, 0.9063], ["O", 0.2186, 0.7238, 0.8], ["O", 0.6454, 0.4702, 0.6903], ["Al", 0.6655, 0.9645, 0.7629], ["O", 0.595, 0.9932, 0.6387], ["O", 0.198, 0.929, 0.6682], ["Al", 0.5942, 0.8708, 0.6749], ["Al", 0.4012, 0.335, 0.4989], ["O", 0.2717, 0.1657, 0.7086], ["O", 0.8094, 0.0983, 0.6635], ["Al", 0.8071, 0.0635, 0.9097], ["O", 0.9575, 0.5733, 0.5667], ["O", 0.4803, 0.2479, 0.9436], ["O", 0.6392, 0.6029, 0.419], ["Nb", 0.9295, 0.4667, 0.6103], ["O", 0.1152, 0.8876, 0.8356], ["O", 0.892, 0.952, 0.4494], ["O", 0.5386, 0.011, 0.4661], ["O", 0.931, 0.0911, 0.5733], ["O", 0.8002, 0.2493, 0.5159], ["O", 0.7664, 0.9197, 0.5941], ["Al", 0.4281, 0.0792, 0.8108], ["Al", 0.9021, 0.7983, 0.9131], ["O", 0.3349, 0.4637, 0.7873], ["O", 0.9779, 0.3149, 0.5771], ["Al", 0.9991, 0.2586, 0.8117], ["O", 0.4642, 0.7715, 0.9591], ["O", 0.1027, 0.1675, 0.6345], ["O", 0.9946, 0.117, 0.7179], ["O", 0.0541, 0.5341, 0.7744], ["Nb", 0.6485, 0.6024, 0.8839], ["O", 0.2957, 0.668, 0.7246], ["O", 0.8736, 0.376, 0.4322], ["O", 0.5301, 0.4949, 0.9079], ["O", 0.5773, 0.0933, 0.7873], ["Al", 0.8345, 0.2303, 0.5681], ["Al", 0.6321, 0.2961, 0.6115], ["O", 0.758, 0.8375, 0.6778], ["O", 0.4335, 0.9809, 0.9115], ["O", 0.7901, 0.639, 0.7367], ["Al", 0.8693, 0.2038, 0.7037], ["O", 0.0145, 0.7161, 0.8835], ["O", 0.7984, 0.9873, 0.9575], ["O", 0.1357, 0.6226, 0.9861], ["O", 0.4975, 0.0169, 0.5557], ["O", 0.917, 0.9514, 0.8893], ["O", 0.5838, 0.2396, 0.6602], ["O", 0.1832, 0.0787, 0.879], ["O", 0.4946, 0.3174, 0.7326], ["Nb", 0.8789, 0.3693, 0.922], ["O", 0.6261, 0.6252, 0.9911], ["Al", 0.635, 0.0117, 0.584], ["Al", 0.0325, 0.4085, 0.7394], ["Al", 0.0783, 0.8249, 0.6621], ["O", 0.6248, 0.1203, 0.9886], ["O", 0.3999, 0.3912, 0.4411], ["Al", 0.7925, 0.5107, 0.6979], ["O", 0.2087, 0.6596, 0.5352], ["O", 0.6113, 0.36, 0.7977], ["O", 0.6903, 0.5803, 0.8222], ["Al", 0.157, 0.4191, 0.8796], ["Nb", 0.2351, 0.0912, 0.6582], ["O", 0.1196, 0.3007, 0.8457], ["Al", 0.837, 0.7932, 0.7228], ["O", 0.9785, 0.1025, 0.818], ["Nb", 0.0698, 0.5687, 0.5193], ["O", 0.5439, 0.2582, 0.497], ["O", 0.1668, 0.4639, 0.7136], ["O", 0.8825, 0.2075, 0.9034], ["O", 0.6792, 0.1697, 0.5811], ["Nb", 0.2209, 0.5728, 0.7652], ["O", 0.2292, 0.9629, 0.9593], ["O", 0.1352, 0.4254, 0.5206], ["O", 0.1452, 0.6813, 0.6522], ["O", 0.5948, 0.9871, 0.7142], ["O", 0.3192, 0.0218, 0.5107], ["Nb", 0.677, 0.1535, 0.4936], ["Al", 0.5155, 0.1214, 0.9029], ["Al", 0.4475, 0.8166, 0.9094], ["O", 0.9365, 0.844, 0.529], ["O", 0.4489, 0.7873, 0.5195], ["Al", 0.2267, 0.8915, 0.7945], ["Al", 0.2633, 0.2125, 0.8534], ["Al", 0.1973, 0.1147, 0.4946], ["O", 0.8624, 0.5633, 0.6526], ["O", 0.1087, 0.1374, 0.9924], ["Al", 0.4108, 0.3958, 0.9254], ["O", 0.1754, 0.1389, 0.5486], ["O", 0.2485, 0.7003, 0.4597], ["Al", 0.9168, 0.9277, 0.5722], ["Al", 0.4586, 0.944, 0.5081], ["O", 0.0026, 0.5635, 0.4645], ["O", 0.2088, 0.5605, 0.8619], ["O", 0.6627, 0.0898, 0.8919], ["O", 0.8737, 0.3524, 0.8038], ["O", 0.3202, 0.4596, 0.9642], ["Al", 0.3498, 0.1095, 0.5602], ["Al", 0.4855, 0.4359, 0.7697], ["O", 0.9745, 0.8906, 0.6256], ["O", 0.5347, 0.7286, 0.8758], ["O", 0.2929, 0.1703, 0.7983], ["O", 0.0954, 0.0799, 0.4567], ["O", 0.2744, 0.2457, 0.4734], ["Al", 0.8262, 0.8822, 0.492], ["O", 0.7797, 0.3606, 0.6052], ["O", 0.834, 0.9328, 0.7552], ["O", 0.2823, 0.8128, 0.8946], ["Al", 0.7456, 0.4187, 0.8239], ["O", 0.5293, 0.5858, 0.754], ["Al", 0.1894, 0.1542, 0.7551], ["Al", 0.0371, 0.0149, 0.8569], ["Al", 0.0637, 0.1814, 0.5826], ["O", 0.9344, 0.3115, 0.975], ["Nb", 0.3632, 0.6515, 0.5027], ["Al", 0.9903, 0.9774, 0.7426], ["Nb", 0.2154, 0.528, 0.6576], ["Al", 0.2696, 0.9769, 0.9095], ["O", 0.0714, 0.4362, 0.6417], ["O", 0.5086, 0.7447, 0.6784], ["O", 0.4257, 0.1604, 0.8592], ["O", 0.281, 0.4868, 0.6074], ["O", 0.3988, 0.4834, 0.5284], ["O", 0.8961, 0.3742, 0.7103], ["Al", 0.4489, 0.6318, 0.707], ["O", 0.3813, 0.8768, 0.4318], ["Al", 0.6476, 0.1052, 0.6794]]}, "structure_after_r2scan": {"lattice_angstrom": [[10.88, 0.0, 0.0], [0.0, 10.88, 0.0], [0.0, 0.0, 32.451]], "sites_fractional": [["Si", 0.9951, 0.0054, 0.4218], ["Si", 0.2865, 0.2874, 0.4215], ["Si", 0.9666, 0.4829, 0.4201], ["Si", 0.2742, 0.7686, 0.4126], ["Si", 0.4809, 0.9754, 0.418], ["Si", 0.7777, 0.2721, 0.4075], ["Si", 0.5003, 0.516, 0.418], ["Si", 0.7191, 0.717, 0.4203], ["Si", 0.128, 0.3831, 0.3823], ["Si", 0.3771, 0.1302, 0.3802], ["Si", 0.1194, 0.8784, 0.3793], ["Si", 0.3778, 0.6269, 0.3722], ["Si", 0.619, 0.3786, 0.3763], ["Si", 0.8905, 0.1273, 0.3728], ["Si", 0.629, 0.8733, 0.3786], ["Si", 0.8725, 0.6284, 0.3776], ["Si", 0.0122, 0.2574, 0.3346], ["Si", 0.2485, 0.0029, 0.337], ["Si", 0.0008, 0.7506, 0.336], ["Si", 0.2476, 0.5004, 0.3351], ["Si", 0.5007, 0.2487, 0.3352], ["Si", 0.7526, 0.001, 0.3358], ["Si", 0.5052, 0.7547, 0.3337], ["Si", 0.7492, 0.5016, 0.3349], ["Si", 0.125, 0.125, 0.2934], ["Si", 0.375, 0.375, 0.2934], ["Si", 0.125, 0.625, 0.2934], ["Si", 0.375, 0.875, 0.2934], ["Si", 0.625, 0.125, 0.2934], ["Si", 0.875, 0.375, 0.2934], ["Si", 0.625, 0.625, 0.2934], ["Si", 0.875, 0.875, 0.2934], ["Si", 0.0, 0.0, 0.2514], ["Si", 0.25, 0.25, 0.2514], ["Si", 0.0, 0.5, 0.2514], ["Si", 0.25, 0.75, 0.2514], ["Si", 0.5, 0.0, 0.2514], ["Si", 0.75, 0.25, 0.2514], ["Si", 0.5, 0.5, 0.2514], ["Si", 0.75, 0.75, 0.2514], ["Si", 0.125, 0.375, 0.2095], ["Si", 0.375, 0.125, 0.2095], ["Si", 0.125, 0.875, 0.2095], ["Si", 0.375, 0.625, 0.2095], ["Si", 0.625, 0.375, 0.2095], ["Si", 0.875, 0.125, 0.2095], ["Si", 0.625, 0.875, 0.2095], ["Si", 0.875, 0.625, 0.2095], ["Si", 0.0, 0.25, 0.1676], ["Si", 0.25, 0.0, 0.1676], ["Si", 0.0, 0.75, 0.1676], ["Si", 0.25, 0.5, 0.1676], ["Si", 0.5, 0.25, 0.1676], ["Si", 0.75, 0.0, 0.1676], ["Si", 0.5, 0.75, 0.1676], ["Si", 0.75, 0.5, 0.1676], ["Si", 0.125, 0.125, 0.1257], ["Si", 0.375, 0.375, 0.1257], ["Si", 0.125, 0.625, 0.1257], ["Si", 0.375, 0.875, 0.1257], ["Si", 0.625, 0.125, 0.1257], ["Si", 0.875, 0.375, 0.1257], ["Si", 0.625, 0.625, 0.1257], ["Si", 0.875, 0.875, 0.1257], ["Si", 0.9955, 0.9977, 0.0851], ["Si", 0.2544, 0.2502, 0.0837], ["Si", 0.9983, 0.4996, 0.0848], ["Si", 0.2507, 0.7528, 0.0848], ["Si", 0.4978, 1.0, 0.0822], ["Si", 0.745, 0.2516, 0.0831], ["Si", 0.4985, 0.4964, 0.0831], ["Si", 0.7521, 0.7502, 0.083], ["Si", 0.1295, 0.38, 0.0446], ["Si", 0.3679, 0.1212, 0.0383], ["Si", 0.119, 0.872, 0.0441], ["Si", 0.3721, 0.6251, 0.0436], ["Si", 0.6167, 0.3696, 0.0375], ["Si", 0.8658, 0.1179, 0.0438], ["Si", 0.623, 0.872, 0.0406], ["Si", 0.8755, 0.62, 0.0412], ["Si", 0.0098, 0.2376, 0.0106], ["Si", 0.2018, 0.0262, 0.0025], ["Si", 0.0259, 0.7227, 0.002], ["Si", 0.2342, 0.5201, 0.0012], ["Si", 0.5156, 0.2156, 0.9947], ["Si", 0.7287, 0.0123, 0.9987], ["Si", 0.5135, 0.7262, 0.0018], ["Si", 0.7227, 0.5226, 0.0008], ["O", 0.698, 0.1867, 0.7293], ["O", 0.3519, 0.2645, 0.5514], ["O", 0.2882, 0.3406, 0.8893], ["O", 0.124, 0.9848, 0.7601], ["O", 0.7551, 0.4363, 0.8787], ["O", 0.5011, 0.409, 0.6034], ["O", 0.3149, 0.0834, 0.6141], ["O", 0.762, 0.481, 0.9534], ["O", 0.0173, 0.443, 0.9078], ["O", 0.7366, 0.7547, 0.4678], ["Al", 0.5971, 0.2314, 0.7675], ["Al", 0.6481, 0.6458, 0.7757], ["O", 0.3555, 0.9244, 0.8042], ["O", 0.068, 0.2662, 0.7652], ["Nb", 0.1436, 0.7249, 0.8623], ["O", 0.9575, 0.8266, 0.712], ["O", 0.7201, 0.9939, 0.5134], ["O", 0.7178, 0.1752, 0.4412], ["Al", 0.7959, 0.937, 0.6465], ["Al", 0.3683, 0.4107, 0.5754], ["Al", 0.4959, 0.3703, 0.6897], ["O", 0.6504, 0.8023, 0.7664], ["O", 0.9639, 0.7915, 0.9638], ["O", 0.4602, 0.5889, 0.4623], ["O", 0.3776, 0.4822, 0.6844], ["O", 0.7581, 0.7108, 0.9094], ["O", 0.1855, 0.7222, 0.7986], ["O", 0.626, 0.4567, 0.6954], ["Al", 0.6509, 0.9662, 0.764], ["O", 0.5552, 0.9891, 0.6435], ["O", 0.1619, 0.9187, 0.6683], ["Al", 0.5621, 0.8675, 0.6802], ["Al", 0.3837, 0.3287, 0.4978], ["O", 0.2515, 0.1553, 0.7074], ["O", 0.774, 0.0922, 0.6649], ["Al", 0.7927, 0.0629, 0.9088], ["O", 0.9353, 0.5612, 0.5686], ["O", 0.4689, 0.2393, 0.9431], ["O", 0.634, 0.5946, 0.4181], ["Nb", 0.9093, 0.457, 0.6126], ["O", 0.1039, 0.8888, 0.8369], ["O", 0.8911, 0.9334, 0.4466], ["O", 0.5258, 0.0057, 0.4658], ["O", 0.9025, 0.083, 0.5755], ["O", 0.7699, 0.2519, 0.5221], ["O", 0.7297, 0.9192, 0.5966], ["Al", 0.4108, 0.07, 0.8116], ["Al", 0.8842, 0.8128, 0.9193], ["O", 0.3119, 0.4563, 0.7906], ["O", 0.9518, 0.3055, 0.5796], ["Al", 0.9851, 0.2559, 0.8129], ["O", 0.4538, 0.7687, 0.9589], ["O", 0.0787, 0.1572, 0.6333], ["O", 0.9712, 0.1106, 0.7144], ["O", 0.0309, 0.5191, 0.7758], ["Nb", 0.6467, 0.5934, 0.891], ["O", 0.2732, 0.6516, 0.7263], ["O", 0.8689, 0.3713, 0.4308], ["O", 0.5221, 0.4845, 0.9101], ["O", 0.5653, 0.086, 0.7915], ["Al", 0.8057, 0.2221, 0.5737], ["Al", 0.6047, 0.2996, 0.6142], ["O", 0.7249, 0.835, 0.6816], ["O", 0.4282, 0.9703, 0.9078], ["O", 0.7737, 0.625, 0.7383], ["Al", 0.8426, 0.1962, 0.7037], ["O", 0.9982, 0.725, 0.8869], ["O", 0.7815, 0.9675, 0.9536], ["O", 0.1306, 0.6219, 0.9855], ["O", 0.4764, 0.0123, 0.5555], ["O", 0.9075, 0.9552, 0.89], ["O", 0.5452, 0.2389, 0.662], ["O", 0.1752, 0.0757, 0.8796], ["O", 0.4737, 0.3081, 0.7413], ["Nb", 0.8742, 0.3695, 0.9246], ["O", 0.6201, 0.6264, 0.9882], ["Al", 0.5971, 0.0115, 0.5906], ["Al", 0.0122, 0.3959, 0.7395], ["Al", 0.0421, 0.8128, 0.6637], ["O", 0.6237, 0.1154, 0.9838], ["O", 0.3906, 0.3891, 0.4394], ["Al", 0.7737, 0.5016, 0.6996], ["O", 0.1879, 0.6458, 0.5314], ["O", 0.5966, 0.3574, 0.8032], ["O", 0.6813, 0.5786, 0.8245], ["Al", 0.1486, 0.4196, 0.8787], ["Nb", 0.2069, 0.0783, 0.6577], ["O", 0.1091, 0.2994, 0.8454], ["Al", 0.7963, 0.7921, 0.7292], ["O", 0.9649, 0.1024, 0.8211], ["Nb", 0.049, 0.5522, 0.5206], ["O", 0.5215, 0.2459, 0.4953], ["O", 0.1463, 0.4548, 0.7153], ["O", 0.8666, 0.208, 0.906], ["O", 0.65, 0.1649, 0.5872], ["Nb", 0.1955, 0.5635, 0.7684], ["O", 0.23, 0.9636, 0.959], ["O", 0.1108, 0.4077, 0.5242], ["O", 0.1165, 0.6712, 0.6545], ["O", 0.5657, 0.9878, 0.7181], ["O", 0.3019, 0.0239, 0.5088], ["Nb", 0.6634, 0.1509, 0.494], ["Al", 0.5051, 0.115, 0.9024], ["Al", 0.4392, 0.8053, 0.9085], ["O", 0.9122, 0.8367, 0.5311], ["O", 0.4245, 0.7854, 0.518], ["Al", 0.2063, 0.8867, 0.7934], ["Al", 0.251, 0.2103, 0.8538], ["Al", 0.1786, 0.1159, 0.4928], ["O", 0.8402, 0.5548, 0.654], ["O", 0.1061, 0.1387, 0.9898], ["Al", 0.3997, 0.3886, 0.9265], ["O", 0.1498, 0.1324, 0.5468], ["O", 0.2384, 0.6953, 0.4555], ["Al", 0.8792, 0.9209, 0.5732], ["Al", 0.4393, 0.9421, 0.507], ["O", 0.9973, 0.5516, 0.4642], ["O", 0.1878, 0.5612, 0.8575], ["O", 0.6515, 0.0889, 0.8883], ["O", 0.8566, 0.3452, 0.8038], ["O", 0.3054, 0.4571, 0.9626], ["Al", 0.3247, 0.105, 0.5592], ["Al", 0.4652, 0.4306, 0.7777], ["O", 0.938, 0.8783, 0.6271], ["O", 0.5289, 0.7135, 0.8764], ["O", 0.2776, 0.1624, 0.7984], ["O", 0.0813, 0.0803, 0.4539], ["O", 0.2572, 0.2462, 0.4711], ["Al", 0.8169, 0.8761, 0.4898], ["O", 0.7599, 0.3482, 0.6124], ["O", 0.8148, 0.9465, 0.7569], ["O", 0.2721, 0.8059, 0.8937], ["Al", 0.7356, 0.4197, 0.8257], ["O", 0.5089, 0.5772, 0.7582], ["Al", 0.1749, 0.1474, 0.755], ["Al", 0.0273, 0.0158, 0.8589], ["Al", 0.0383, 0.1716, 0.5813], ["O", 0.9321, 0.318, 0.9763], ["Nb", 0.3457, 0.6474, 0.4993], ["Al", 0.9692, 0.9734, 0.7403], ["Nb", 0.1951, 0.5216, 0.6595], ["Al", 0.2641, 0.9706, 0.9089], ["O", 0.0545, 0.4271, 0.6431], ["O", 0.4784, 0.7399, 0.6832], ["O", 0.4112, 0.1541, 0.8591], ["O", 0.2635, 0.4839, 0.6092], ["O", 0.3729, 0.4772, 0.5249], ["O", 0.8756, 0.3641, 0.7105], ["Al", 0.4273, 0.6195, 0.7104], ["O", 0.3727, 0.8736, 0.4295], ["Al", 0.6137, 0.1042, 0.6819]]}, "definitions": "The barrier for holes is the channel's valence edge less the insulator's, and that for electrons is the insulator's conduction edge less the channel's. By our own rule, the glass's valence edge passes over one filled level for every 20 anions, which in oxides usually puts it 0.2 to 0.7 eV under the highest, and with nitrogen can put it further. Its conduction edge passes over up to as many empty levels that are spread over fewer than ten atoms.", "run_times": ["r²SCAN and HSE06 on the channel's crystal in our DFT code (8 atoms): 26 s on 16 vCPUs (Intel Xeon).", "melt, quench and vibrations of the glass with PET-MAD, 6 runs (119 atoms): 934 to 1,156 s each on 4 vCPUs (Intel Xeon).", "r²SCAN relaxation of the glass in our DFT code, 6 runs (119 atoms): 106 to 622 s each on 16 vCPUs (AMD EPYC, Intel Xeon).", "levels of the glass in our DFT code, once with HSE06 and twice with dielectric-dependent PBE0, 6 runs (119 atoms): 239 to 442 s each on 16 vCPUs (AMD EPYC, Intel Xeon).", "melt and quench of the insulator on the channel with PET-MAD, 10 runs (239 atoms): 558 to 2,643 s each on 16 vCPUs (AMD EPYC, Intel Xeon).", "r²SCAN relaxation of the stack in our DFT code, 10 runs (239 atoms): 148 to 268 s each on 16 vCPUs (Intel Xeon)."]}